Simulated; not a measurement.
{"formula": "Ni2IrTe4", "space_group": "C2/m", "property": "plasma frequency and Fermi velocity", "method": {"name": "r²SCAN", "program": "The DFT code and BoltzTraP2 26.3.1", "known_error": "In our tests on 28 metals, its plasma frequencies missed the measured ones by 13% in the median and were mostly too high, most of all in the magnets Fe and FeSn, at 1.7 and 2.6 times the measured."}, "notes": ["BoltzTraP2 interpolated the bands from 3162 irreducible k-points. The sums over the Fermi surface are at 300 K, without spin–orbit coupling. The plasma frequency is Drude's, unscreened. All electrons are taken to have one mean free path λ, which isn't calculated. Correlations that make electrons heavier are left out."], "structure": {"cell": {"a": 12.595, "b": 4.033, "c": 6.672, "beta": 119.5}, "sites": [["Ni", "4i", 0.2623, 0, 0.285], ["Ir", "2a", 0, 0, 0], ["Te", "4i", 0.1224, 0, 0.467], ["Te", "4i", 0.3652, 0, 0.0224]], "relaxed_in": "r²SCAN", "starting_structure": "a calculated one from the Alexandria database"}, "values": {"plasma_frequency_eV": 3.56, "rms_fermi_velocity_1e5_m_per_s": 4.43, "resistivity_times_mean_free_path_1e-16_ohm_m2": 18.5, "lowest_plasma_frequency_eV": 2.97, "highest_plasma_frequency_eV": 3.82, "resistivity_times_mean_free_path_along_best_axis_1e-16_ohm_m2": 15.8, "resistivity_times_mean_free_path_along_worst_axis_1e-16_ohm_m2": 28.3}, "ground_state": {"method": "r²SCAN", "program": "dft", "energy_above_hull_meV_per_atom": 84, "magnetic_order": "none"}, "notes_on_the_results": {"notes": ["The plasma frequency is 3.82 eV at 19° from a, 3.81 along b and 2.97 at 19° from the normal to the ab plane, with a root mean square of 3.56. On their own k-mesh, these sums have 0.52 states per eV and atom at the Fermi level.", "The resistivity times λ is 28.3 × 10⁻¹⁶ Ω m² at 14° from the normal to the ab plane and 15.8 across that direction, with a harmonic mean of 18.5."]}, "run_times": {"this_property": ["r²SCAN single point with band energies, 8 runs (7 atoms, 300 k-points): from 12 s (bands at 320 k-points) to 54 s (bands at 1,581 k-points) on 16 vCPUs (Intel Xeon), summing to 3.6 min.", "BoltzTraP2, band interpolation and Boltzmann transport, 4 runs (7 atoms, 6 bands): from 3 s (153 irreducible k-points) to 72 s (3,162 irreducible k-points) on 4 vCPUs (AMD EPYC), summing to 86 s.", "Together these used 64 vCPU-minutes."]}}